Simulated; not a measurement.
{"material": "amorphous SiO₂/largely crystalline HfO₂ with an oxide layer of 75% La and 25% Zr", "family": "dipole layers between amorphous silica and largely crystalline hafnia", "design": {"dopant": "La", "codopant": "Zr", "share": 25}, "added_cations_1e14_per_cm2": {"La": 5.44, "Zr": 1.81}, "method": "Learned potentials made this structure. NEP89 quenched the two films, and PET-MAD relaxed them, and then, with every mass set to 25 u, melted the middle of the stack at 5000 K, held it at 3200 K for 4.5 ps, cooled it to 1400 K in 9 ps and then to 100 K, and relaxed it. r²SCAN at 500 eV (PAW, Γ point, dipole correction) then relaxed it for up to 12 steps, towards 0.12 eV/Å. Atoms tagged 0 stayed where the potentials put them, and those tagged 2 moved as one body. The undoped stacks' and crystalline oxides' values were calculated beforehand in the DFT code, with the same PAW files. A threshold shift is the vacuum step of a blank, which is the same stack with a layer of HfO₂, less this stack's.", "check_against_measurements": "This method missed its check: for six elements, differences between mean shifts were 0.32 V off, where 0.25 was allowed and predicting no change gives 0.44. That supports a large change's direction, and not its size. The other quantities are unchecked. No measured shift was compared for Zr.", "limits": "There is no silicon channel, gate metal or fixed charge, and the layer was put at the interface by hand. The potentials have no explicit long-range electrostatics. PET-MAD's energies favour large dipoles more than r²SCAN's do, so it probably exaggerates differences between layers. The slab's free faces can set its gap. The melt's height is fixed by an assumed volume for each oxide, which the added thickness mostly repeats.", "note": "This is one small glass. Its step scatters from glass to glass by 0.6 to 1.2 V, depending on the layer, so only the mean of many is a prediction. A state's shares are as the DFT code divides it among the atoms, and another division would give other shares.", "zero_of_the_shifts": "The blank only adds HfO₂ to HfO₂, which should shift nothing, yet its vacuum step lies 0.26 ± 0.05 V from that of the stack with no layer, for an unknown cause. So the zero of these shifts is unsure by about that much, and those from the blank were mostly more negative than the measured ones.", "threshold_shift_of_all_cells_V": {"mean": -0.582, "standard_error": 0.071, "cells": 128, "mean_from_the_stack_with_no_layer": -0.317}, "r2SCAN": {"vacuum_step_hafnia_less_silica_eV": -1.574, "slab_gap_eV": 4.265, "highest_filled_state_shares": {"O": 0.92, "Si": 0.0, "Hf": 0.03, "La": 0.04, "Zr": 0.0}, "lowest_empty_state_shares": {"O": 0.39, "Si": 0.0, "Hf": 0.61, "La": 0.0, "Zr": 0.0}, "threshold_shift_V": -0.103, "largest_force_left_eV_per_angstrom": 0.467, "dopants": {"La": {"effective_coordination_number": 5.47, "oxygen_bond_angstrom": 2.459, "share_of_its_oxygens_on_Si": 0.48, "share_of_its_oxygens_on_Hf": 0.56}, "Zr": {"effective_coordination_number": 4.92, "oxygen_bond_angstrom": 2.046, "share_of_its_oxygens_on_Si": 0.36, "share_of_its_oxygens_on_Hf": 0.64}}, "Si_O_Si_bridges": 41, "oxygens_on_one_Si": 14, "O_O_bonds": 0}, "structure_from_the_learned_potentials": {"cell_angstrom": [10.5, 10.5, 30.0], "elements": "O O O O Si O O Si Si Si O O Si O O O O Si Si O O O O O Si Si O Si O O O O O Si Si Si O Si Si Si Si O O O O O O Si O O O O O O O O O O Si Si Si O O Si O O Si O O O Si O O O Hf O O Hf O O O Hf O O Hf O Hf Hf O O O O Hf Hf Hf O O O Hf Hf O O O O O O O Hf Hf Hf Hf O O Hf Hf O O O O Hf O O Hf Hf O Hf O Hf O O O Hf O O O O O O Hf O O O O O O O La O O La Zr O O O La O O La O O O O Zr La La", "tags": "010010111110011101101110100110101000000001110010011010100001000001101110212112121222212221121112211222222211111112221111121121121212121222221211111111111111111111111", "positions_angstrom": [[6.782, 2.084, 7.722], [8.191, 5.651, 10.171], [2.41, 1.189, 8.52], [6.141, 0.869, 5.483], [10.401, 7.462, 14.56], [6.708, 7.78, 6.751], [2.552, 10.108, 14.038], [0.015, 1.441, 11.598], [9.416, 6.336, 9.332], [6.53, 3.864, 15.76], [1.432, 5.952, 12.126], [4.824, 8.987, 5.604], [7.979, 6.825, 7.169], [10.046, 2.951, 11.892], [2.547, 4.216, 13.931], [7.57, 8.804, 13.859], [10.348, 5.186, 8.404], [2.461, 0.426, 9.952], [6.722, 5.87, 10.914], [9.706, 1.882, 8.125], [1.48, 1.271, 10.923], [6.742, 7.216, 11.831], [8.079, 1.966, 18.77], [5.014, 4.557, 7.92], [5.27, 0.549, 11.387], [10.426, 5.354, 6.789], [1.465, 5.712, 6.337], [0.464, 7.264, 11.867], [2.084, 9.384, 9.572], [2.702, 5.34, 8.615], [10.358, 7.12, 10.395], [10.083, 3.88, 6.232], [10.381, 4.64, 14.045], [9.359, 0.531, 8.959], [7.016, 2.098, 6.11], [4.957, 0.007, 6.211], [5.346, 5.989, 5.661], [6.513, 0.741, 8.579], [1.21, 9.049, 8.243], [5.143, 7.518, 6.271], [9.977, 2.309, 6.578], [5.323, 5.89, 10.048], [7.364, 4.737, 14.623], [7.729, 9.704, 18.739], [9.336, 6.486, 6.294], [7.905, 10.429, 8.598], [3.833, 0.283, 10.729], [2.366, 6.455, 7.488], [0.948, 1.643, 6.244], [5.845, 9.678, 12.034], [6.164, 1.06, 10.119], [7.331, 5.355, 7.358], [5.739, 0.026, 16.099], [8.602, 1.874, 5.77], [3.884, 3.81, 10.379], [1.222, 7.476, 8.033], [6.362, 3.542, 5.709], [3.753, 7.246, 7.134], [2.174, 0.802, 6.924], [1.12, 9.792, 13.446], [5.979, 4.816, 6.639], [10.334, 9.829, 8.518], [5.356, 10.391, 7.808], [4.13, 4.898, 9.236], [1.809, 9.721, 6.895], [0.122, 0.517, 12.969], [1.36, 5.205, 13.569], [3.577, 0.885, 6.103], [9.451, 0.787, 10.549], [1.181, 8.672, 12.205], [6.3, 8.39, 12.895], [8.545, 7.534, 8.489], [7.601, 5.535, 22.691], [9.379, 1.543, 20.876], [2.349, 6.654, 22.988], [2.296, 6.877, 20.868], [4.351, 4.659, 19.254], [9.351, 1.403, 22.989], [9.38, 9.36, 20.625], [7.599, 8.061, 22.499], [0.599, 9.627, 18.732], [4.099, 4.07, 24.088], [4.091, 2.814, 22.504], [5.85, 8.027, 24.45], [2.349, 1.405, 22.989], [6.283, 4.961, 16.95], [5.851, 6.653, 22.982], [4.099, 9.32, 24.086], [2.352, 5.22, 24.517], [0.386, 1.843, 18.674], [0.462, 3.074, 16.055], [0.596, 8.061, 22.501], [4.113, 8.447, 20.351], [9.372, 2.465, 17.143], [3.943, 3.008, 20.303], [5.853, 5.219, 24.511], [0.598, 2.811, 22.506], [2.329, 9.422, 20.52], [2.444, 5.741, 19.106], [5.851, 1.403, 22.987], [9.35, 2.776, 24.459], [2.347, 8.027, 24.457], [5.85, 10.467, 24.514], [2.351, 10.469, 24.515], [4.099, 0.288, 22.695], [7.599, 2.811, 22.503], [7.194, 4.709, 19.576], [7.496, 8.415, 20.361], [7.714, 3.019, 20.418], [0.58, 2.795, 20.454], [0.333, 5.072, 16.202], [5.812, 9.569, 20.481], [3.959, 9.697, 18.572], [0.6, 9.316, 24.086], [7.6, 9.315, 24.084], [9.351, 10.466, 24.516], [3.743, 1.994, 18.61], [2.326, 1.604, 20.769], [1.321, 6.519, 14.701], [9.406, 0.197, 19.088], [9.313, 6.897, 20.894], [7.6, 0.286, 22.697], [2.325, 0.324, 18.817], [5.757, 6.112, 18.611], [9.349, 8.024, 24.454], [0.632, 8.234, 20.359], [7.666, 7.089, 18.749], [7.602, 4.069, 24.084], [5.828, 2.143, 20.638], [9.349, 5.218, 24.513], [2.073, 4.121, 20.251], [0.6, 4.068, 24.09], [9.557, 4.106, 20.406], [5.849, 2.778, 24.455], [5.101, 3.29, 15.249], [0.6, 0.284, 22.696], [0.602, 5.533, 22.697], [2.349, 2.778, 24.461], [9.352, 6.652, 22.984], [4.091, 8.063, 22.501], [2.497, 0.569, 16.811], [4.099, 5.537, 22.696], [9.445, 4.611, 17.539], [5.592, 7.527, 17.079], [9.566, 6.833, 15.778], [9.217, 0.548, 16.83], [7.042, 7.006, 15.563], [6.815, 4.572, 11.928], [7.569, 2.676, 16.209], [7.729, 0.421, 14.89], [9.08, 5.741, 19.259], [0.535, 6.653, 18.913], [5.823, 6.993, 20.68], [3.873, 7.099, 18.833], [2.95, 2.713, 16.227], [5.185, 1.651, 12.537], [2.049, 4.96, 17.213], [3.921, 9.237, 15.791], [0.222, 9.029, 14.64], [5.252, 7.847, 14.024], [7.967, 2.21, 13.518], [9.822, 7.122, 13.054], [8.567, 3.862, 12.978], [5.896, 0.525, 18.406], [4.568, 3.73, 12.538]]}, "structure_after_r2SCAN": {"cell_angstrom": [10.5, 10.5, 30.0], "elements": "O O O O Si O O Si Si Si O O Si O O O O Si Si O O O O O Si Si O Si O O O O O Si Si Si O Si Si Si Si O O O O O O Si O O O O O O O O O O Si Si Si O O Si O O Si O O O Si O O O Hf O O Hf O O O Hf O O Hf O Hf Hf O O O O Hf Hf Hf O O O Hf Hf O O O O O O O Hf Hf Hf Hf O O Hf Hf O O O O Hf O O Hf Hf O Hf O Hf O O O Hf O O O O O O Hf O O O O O O O La O O La Zr O O O La O O La O O O O Zr La La", "tags": "010010111110011101101110100110101000000001110010011010100001000001101110212112121222212221121112211222222211111112221111121121121212121222221211111111111111111111111", "positions_angstrom": [[6.782, 2.084, 7.722], [8.189, 5.644, 10.171], [2.41, 1.189, 8.52], [6.141, 0.869, 5.483], [10.368, 7.378, 14.518], [6.708, 7.78, 6.751], [2.466, 10.415, 13.939], [-0.075, 1.368, 11.591], [9.41, 6.34, 9.33], [6.076, 3.728, 15.522], [1.349, 5.962, 12.041], [4.824, 8.987, 5.604], [7.979, 6.825, 7.169], [9.952, 2.881, 11.822], [2.27, 3.962, 13.606], [7.209, 8.707, 13.94], [10.348, 5.186, 8.404], [2.418, 0.432, 9.949], [6.696, 5.763, 10.879], [9.706, 1.882, 8.125], [1.384, 1.235, 10.893], [6.69, 7.04, 11.887], [7.513, 1.682, 18.457], [5.014, 4.557, 7.92], [5.251, 0.444, 11.357], [10.426, 5.354, 6.789], [1.465, 5.712, 6.337], [0.452, 7.325, 11.819], [2.11, 9.38, 9.559], [2.702, 5.34, 8.615], [10.336, 7.189, 10.352], [10.083, 3.88, 6.232], [10.151, 4.624, 13.826], [9.359, 0.531, 8.959], [7.016, 2.098, 6.11], [4.957, 0.007, 6.211], [5.346, 5.989, 5.661], [6.513, 0.741, 8.579], [1.21, 9.049, 8.243], [5.143, 7.518, 6.271], [9.977, 2.309, 6.578], [5.287, 5.871, 10.039], [7.015, 4.592, 14.464], [7.102, 9.4, 18.424], [9.336, 6.486, 6.294], [7.905, 10.429, 8.598], [3.767, 0.41, 10.779], [2.366, 6.455, 7.488], [0.948, 1.643, 6.244], [5.695, 9.495, 11.939], [6.149, 0.999, 10.124], [7.331, 5.355, 7.358], [4.766, 0.066, 15.911], [8.602, 1.874, 5.77], [3.848, 3.746, 10.304], [1.222, 7.476, 8.033], [6.362, 3.542, 5.709], [3.753, 7.246, 7.134], [2.174, 0.802, 6.924], [1.101, 9.796, 13.405], [5.979, 4.816, 6.639], [10.334, 9.829, 8.518], [5.356, 10.391, 7.808], [4.13, 4.898, 9.236], [1.809, 9.721, 6.895], [0.026, 0.435, 12.943], [1.184, 5.1, 13.404], [3.577, 0.885, 6.103], [9.369, 0.713, 10.552], [1.256, 8.696, 12.164], [6.072, 8.2, 12.863], [8.545, 7.534, 8.489], [6.981, 5.246, 22.368], [8.776, 1.248, 20.562], [1.729, 6.365, 22.664], [1.728, 6.606, 20.564], [3.798, 4.394, 19.044], [8.731, 1.113, 22.666], [8.764, 9.075, 20.306], [6.979, 7.772, 22.176], [-0.018, 9.32, 18.447], [3.479, 3.781, 23.764], [3.471, 2.525, 22.181], [5.23, 7.738, 24.127], [1.729, 1.116, 22.666], [5.712, 4.818, 16.661], [5.231, 6.364, 22.659], [3.479, 9.03, 23.762], [1.732, 4.931, 24.194], [-0.231, 1.544, 18.339], [0.021, 2.783, 15.727], [-0.024, 7.771, 22.178], [3.501, 8.148, 20.045], [8.876, 2.128, 16.715], [3.314, 2.708, 19.97], [5.233, 4.93, 24.188], [-0.022, 2.522, 22.183], [1.714, 9.124, 20.231], [1.887, 5.433, 18.828], [5.231, 1.114, 22.664], [8.73, 2.486, 24.136], [1.727, 7.738, 24.134], [5.23, 10.178, 24.191], [1.731, 10.18, 24.192], [3.479, -0.001, 22.372], [6.979, 2.522, 22.18], [6.617, 4.43, 19.244], [6.919, 8.117, 20.036], [7.128, 2.737, 20.082], [-0.036, 2.491, 20.125], [-0.049, 4.789, 15.994], [5.219, 9.258, 20.225], [3.375, 9.406, 18.331], [-0.02, 9.027, 23.763], [6.98, 9.026, 23.761], [8.731, 10.176, 24.192], [3.12, 1.679, 18.294], [1.691, 1.3, 20.464], [1.204, 6.31, 14.624], [8.78, -0.096, 18.73], [8.688, 6.607, 20.564], [6.98, -0.003, 22.374], [1.708, 0.017, 18.562], [5.171, 5.843, 18.346], [8.729, 7.735, 24.13], [0.013, 7.941, 20.038], [7.123, 6.792, 18.387], [6.982, 3.78, 23.761], [5.222, 1.87, 20.3], [8.729, 4.929, 24.19], [1.468, 3.81, 19.946], [-0.02, 3.778, 23.767], [8.961, 3.819, 20.099], [5.229, 2.489, 24.132], [4.733, 3.073, 14.89], [-0.02, -0.005, 22.373], [-0.018, 5.244, 22.374], [1.729, 2.489, 24.138], [8.732, 6.363, 22.661], [3.471, 7.774, 22.178], [1.806, 0.067, 16.584], [3.479, 5.248, 22.373], [8.947, 4.316, 17.205], [5.1, 7.398, 16.839], [9.41, 6.748, 15.635], [8.558, 0.246, 16.502], [6.825, 6.883, 15.558], [6.733, 4.376, 11.756], [6.955, 2.475, 16.064], [6.655, 0.483, 14.529], [8.52, 5.421, 18.922], [-0.032, 6.345, 18.629], [5.237, 6.692, 20.356], [3.284, 6.823, 18.484], [2.459, 1.9, 15.551], [5.342, 1.474, 12.588], [1.605, 4.675, 16.984], [3.416, 8.704, 15.785], [0.511, 8.861, 14.666], [4.926, 7.629, 13.86], [8.09, 2.089, 13.685], [9.798, 7.247, 12.988], [8.436, 3.711, 12.892], [5.287, 0.306, 18.231], [4.449, 3.628, 12.448]]}, "run_times": ["melt and quench of 2 cells with the learned potential PET-MAD, 64 runs (165 atoms): 2,070 to 5,464 s each on 4 vCPUs (AMD EPYC, Intel Xeon).", "r²SCAN relaxation, 128 runs (165 atoms): 116 to 907 s each on 16 vCPUs (AMD EPYC, Intel Xeon).", "HSE06 single point, 4 runs (165 atoms): 551 to 879 s each on 16 vCPUs (AMD EPYC, Intel Xeon)."]}